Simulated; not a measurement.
{"formula": "Fe2CoAl", "space_group": "Immm", "property": "magnetic moments under pressure", "method": {"name": "r²SCAN, from cells of slightly less and more volume with the shape and atoms relaxed, at 0 K", "program": "dft", "known_error": "In our tests of r²SCAN on three strongly magnetic metals, the net moment's fall with pressure was within 12% of the measured one in two of them, but three times too small in YFe₂, and in 29 crystals whose d ln m/d ln V was 1 or more, another meta-GGA found no magnetic order in half, and typically differed by a factor of two in the rest."}, "notes": ["The remaining notes are on the crystal's structure and ground state.", "r²SCAN puts the magnetic metals Cr, Fe and Co too low in energy beside many of their compounds, so one that has been made can seem unstable, most of all where that element is among its competing phases.", "r²SCAN can give a metal moments that are too large, or that the real one lacks, and can choose the wrong order."], "values": {"log_moment_slope_with_log_volume": 0.75, "hydrostatic_bulk_modulus_GPa": 156}, "structure": {"cell": {"a": 2.912, "b": 3.996, "c": 8.152}, "sites": [["Fe", "4i", 0, 0, 0.2376], ["Co", "2b", 0, 0.5, 0.5], ["Al", "2d", 0.5, 0, 0.5]], "relaxed_in": "r²SCAN", "starting_structure": "a calculated one from the Alexandria database"}, "ground_state": {"method": "r²SCAN", "program": "dft", "energy_above_hull_meV_per_atom": 51, "magnetic_order": "ferromagnetic"}, "notes_on_the_results": {"notes": ["With 2% less and more volume (steps of 0.02 in ln V), and the shape and atoms relaxed, in the same magnetic order, the pressure changes by +3.25 and −2.97 GPa, which is a bulk modulus of 156 GPa. Each 1% of volume changes a by 0.37%, b by 0.30% and c by 0.32%.", "The integral of the spin density's size, which is 1.89 μB per atom, changes by −1.50% when squeezed and by +1.49% when stretched, so d ln m/d ln V is 0.75. The net moment changes by −0.104 and +0.105 μB per formula unit."]}, "run_times": {"this_property": ["r²SCAN relaxation in a fixed cell, 8 runs (4 atoms, 4,320 k-points, spin-polarised): from 16 s (1 step) to 31 s (3 steps) on 16 vCPUs (AMD EPYC), summing to 3.0 min."]}}